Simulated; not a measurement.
{"formula": "La5InAl2", "space_group": "I4/mcm", "property": "orbital make-up of the electronic states", "method": {"name": "r²SCAN, with Löwdin's projections of the states", "program": "our DFT code", "known_error": "In our tests on 61 crystals, our DFT code and VASP agreed within 0.05 eV on a centre and 1 point on a share nine times in ten, but another choice of orbitals often changes a share by 10 to 60% of itself, and typically moves a centre by 0.1 eV, or by 0.3 for an early metal's d and 0.7 for a metal's p."}, "notes": ["Our DFT code projects the states on free atoms' orbitals, made orthogonal by Löwdin's method, and our own script averages over energy, so counts and shares are approximate.", "A shell's centre is the mean energy of the middle 80% of its filled states, over all its element's atoms, and its marks are the means around their 10% and 90% points. Its count includes its share of the bonds, so a formally empty shell has one too.", "Energies are from the Fermi level, and states are counted down to −12 eV, or −17 for La 5d, In 5s, In 5p and Al 3p. A shell may have gaps between its marks, so its centre is a mean and needn't be a level. Weight in a distant band can pull a mark far out, and the centre too.", "Densities of states are of both spins, and are converged to about 5%, except beside narrow peaks and in dips. Those at the Fermi level are averaged over about 0.1 eV, so beside a steep edge they take in its tail.", "The rest of the states lies in shells that aren't named, such as most elements' outer s, or in no orbital, as between the atoms. Most metals' empty p shells aren't projected on, so their neighbours' counts and shares take in part of that weight.", "The d shell of La is wide enough to take in part of the neighbours' states, so its weight in the filled states and at the Fermi level can be too high.", "The f shell of La is empty in the free atom, so its count is mixed in from other states, and its weight in the filled states and at the Fermi level depends much on the projection.", "These states are calculated without spin–orbit coupling, which would split In 5p.", "The remaining notes are on the crystal's structure and ground state.", "r²SCAN can give a metal moments that are too large, or that the real one lacks, and can choose the wrong order."], "values": {"filled_shells": {"La 5d": {"electrons_per_atom": 2.1, "centre_eV": -1.15, "lower_mark_eV": -4.0, "upper_mark_eV": -0.2}, "La 4f": {"electrons_per_atom": 0.1, "centre_eV": -0.67, "lower_mark_eV": -2.6, "upper_mark_eV": -0.1}, "In 5s": {"electrons_per_atom": 1.2, "centre_eV": -5.12, "lower_mark_eV": -5.5, "upper_mark_eV": -4.4}, "In 5p": {"electrons_per_atom": 2.3, "centre_eV": -1.03, "lower_mark_eV": -2.1, "upper_mark_eV": -0.3}, "Al 3p": {"electrons_per_atom": 2.2, "centre_eV": -1.17, "lower_mark_eV": -3.2, "upper_mark_eV": -0.3}}, "states_at_the_fermi_level_per_eV_per_atom": 0.79, "mean_states_per_eV_per_atom_in_ranges_from_the_fermi_level": {"−1.5 to 0 eV": 1.13, "−0.3 to 0 eV": 1.08, "0 to 0.3 eV": 0.78, "0 to 1.5 eV": 1.13}, "shares_at_the_fermi_level_percent": {"La 5d": 61, "Al 3p": 16, "In 5p": 10, "La 4f": 7, "the rest": 6}, "states_at_the_fermi_level_per_eV_per_atom_of_its_element": {"La 5d": 0.77, "La 4f": 0.083, "In 5s": 0.016, "In 5p": 0.63, "Al 3p": 0.49}}, "structure": {"cell": {"a": 8.492, "c": 14.263}, "sites": [["La", "4c", 0, 0, 0], ["La", "16l", 0.1738, 0.6738, 0.149], ["In", "4a", 0, 0, 0.25], ["Al", "8h", 0.3858, 0.8858, 0]], "relaxed_in": "r²SCAN", "starting_structure": "a calculated one from the Alexandria database"}, "ground_state": {"method": "r²SCAN", "program": "our DFT code", "energy_above_hull_meV_per_atom": 25, "magnetic_order": "ferromagnetic"}, "notes_on_the_results": {"notes": ["Within 1.5 eV of the Fermi level the density of states, per eV and atom and averaged over about 0.1 eV, is highest (1.71) at −0.50 eV. It stays above half of that from −1.33 to −0.03 eV. Within 1.5 eV of the Fermi level it is lowest (0.63) at the lower end of that range."]}, "run_times": {"this_property": ["Our DFT code, r²SCAN single point with density of states, 2 runs (16 atoms, 5×5×5 k-mesh, 9×9×9 k-mesh for the density of states, spin-polarised): 1.7 to 2.6 min each on 16 vCPUs (AMD EPYC)."]}}